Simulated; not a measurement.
{"material": "amorphous SiO₂/largely crystalline HfO₂ with an oxide layer of B, at 3.6×10¹⁴ cations/cm²", "family": "thinner and thicker dipole layers between amorphous silica and largely crystalline hafnia", "design": {"dopant": "B", "codopant": null, "share": 50, "cations": 4}, "added_cations_1e14_per_cm2": {"B": 3.63}, "method": "Learned potentials made this structure. NEP89 quenched the two films, and PET-MAD relaxed them, and then, with every mass set to 25 u, melted the middle of the stack at 5000 K, held it at 3200 K for 4.5 ps, cooled it to 1400 K in 9 ps and then to 100 K, and relaxed it. r²SCAN at 500 eV (PAW, Γ point, dipole correction) then relaxed it for up to 12 steps, towards 0.12 eV/Å. Atoms tagged 0 stayed where the potentials put them, and those tagged 2 moved as one body. The undoped stacks' and crystalline oxides' values were calculated beforehand in the DFT code, with the same PAW files. A threshold shift is the vacuum step of a blank, which is the same stack with a layer of HfO₂, less this stack's. The blank's layer has as many cations as this one. What HSE06 adds to the blank is taken from a blank with eight. No cell was tested for whether bonds still join the silica to the hafnia.", "check_against_measurements": "At this dose the method failed its check. With La, Al and Y, mean shifts from the blank were 0.165 V off, where predicting no shift gives 0.166, though the three came out in the measured order. From the stack with no layer, which wasn't the check's zero, they were 0.05 V off. The measured values were interpolated or scaled from other doses, and the other elements and quantities are unchecked at this one. No measured shift was compared for B.", "limits": "There is no silicon channel, gate metal or fixed charge, and the layer was put at the interface by hand. The potentials have no explicit long-range electrostatics. PET-MAD's energies favour large dipoles more than r²SCAN's do, so it probably exaggerates differences between layers. The slab's free faces can set its gap. The melt's height is fixed by an assumed volume for each oxide, which the added thickness mostly repeats.", "note": "This is one small glass. Its step scatters from glass to glass by 0.6 to 1.2 V, depending on the layer, so only the mean of many is a prediction. A state's shares are as the DFT code divides it among the atoms, and another division would give other shares.", "zero_of_the_shifts": "The blank only adds HfO₂ to HfO₂, which should shift nothing, yet its vacuum step lies 0.21 ± 0.05 V from that of the stack with no layer, for an unknown cause. So the zero of these shifts is unsure by about that much, and those from the blank were mostly more negative than the measured ones. This layer's mean shift is negative from the blank and positive from the stack with no layer, so the calculation doesn't show which way it moves a threshold.", "threshold_shift_of_all_cells_V": {"mean": -0.098, "standard_error": 0.08, "cells": 127, "mean_from_the_stack_with_no_layer": 0.111}, "r2SCAN": {"vacuum_step_hafnia_less_silica_eV": -0.868, "slab_gap_eV": 3.464, "highest_filled_state_shares": {"O": 0.96, "Si": 0.0, "Hf": 0.04, "B": 0.0}, "lowest_empty_state_shares": {"O": 0.4, "Si": 0.0, "Hf": 0.6, "B": 0.0}, "threshold_shift_V": -0.523, "largest_force_left_eV_per_angstrom": 0.223, "dopants": {"B": {"effective_coordination_number": 2.99, "oxygen_bond_angstrom": 1.374, "share_of_its_oxygens_on_Si": 0.45, "share_of_its_oxygens_on_Hf": 0.55}}, "Si_O_Si_bridges": 43, "oxygens_on_one_Si": 10, "O_O_bonds": 0}, "structure_from_the_learned_potentials": {"cell_angstrom": [10.5, 10.5, 28.0], "elements": "O O O O O O O O O O Si O O Si O Si O Si Si Si O O Si O Si Si O O O O O O O O O Si Si Si Si O O O O Si Si Si Si O O O O O O Si O Si Si Si O Si Si O O O Si O O O O O O O O O Hf O O Hf O O O O Hf Hf O Hf Hf O O O O O O O Hf Hf Hf O O O Hf O O O O Hf O O O O O Hf Hf O O O O Hf O O O Hf Hf O O Hf Hf O O O Hf O Hf O O Hf Hf O Hf O Hf O O O O B O O B B O B O O", "tags": "1111110101100110011011001100011111101000000011001010110101000101010000002122121222221111211211111221122111122212122222112121221122222111112122111111111111", "positions_angstrom": [[1.92, 4.887, 11.947], [3.805, 5.72, 10.231], [9.459, 10.183, 10.941], [1.369, 0.427, 10.01], [10.053, 4.548, 10.853], [1.006, 1.749, 14.64], [4.453, 9.65, 6.874], [9.711, 0.217, 13.544], [8.537, 1.467, 6.426], [8.885, 6.852, 10.966], [3.444, 5.367, 11.776], [7.376, 3.233, 5.112], [0.946, 4.693, 7.114], [3.932, 2.579, 12.342], [5.69, 10.464, 10.588], [6.876, 3.673, 9.036], [5.668, 2.308, 6.638], [5.783, 0.138, 12.175], [1.752, 1.976, 10.323], [7.638, 4.477, 6.154], [7.543, 4.708, 10.081], [6.952, 2.121, 9.575], [7.037, 1.801, 5.898], [3.736, 7.984, 8.933], [10.102, 0.998, 14.888], [10.406, 10.298, 9.639], [4.227, 7.091, 6.526], [0.634, 2.072, 6.706], [2.06, 8.692, 7.008], [5.532, 5.862, 15.472], [4.417, 4.131, 12.238], [5.499, 7.628, 10.861], [7.326, 0.112, 12.594], [0.804, 2.469, 11.533], [0.098, 7.052, 12.68], [10.15, 5.696, 7.138], [6.811, 6.48, 14.638], [1.544, 3.213, 7.444], [5.978, 0.838, 9.285], [6.539, 0.26, 5.521], [0.088, 8.867, 8.84], [5.784, 6.479, 8.503], [7.687, 3.846, 7.652], [4.573, 2.698, 7.763], [5.078, 7.707, 12.415], [4.717, 6.917, 9.633], [0.469, 8.68, 7.258], [9.09, 5.178, 6.013], [4.92, 9.338, 12.817], [5.279, 3.87, 8.678], [7.486, 7.611, 15.587], [10.352, 9.984, 6.482], [3.249, 2.13, 10.937], [8.816, 10.007, 12.422], [9.738, 0.863, 8.613], [0.542, 4.007, 11.99], [5.798, 6.813, 6.896], [8.993, 5.474, 10.124], [4.536, 1.378, 8.719], [9.944, 0.983, 7.012], [3.575, 8.362, 7.344], [6.267, 7.202, 13.323], [6.461, 5.6, 6.067], [2.89, 2.576, 13.582], [6.073, 9.755, 6.737], [5.146, 1.541, 12.645], [9.519, 5.755, 8.631], [6.605, 8.215, 6.585], [3.15, 3.108, 7.103], [6.627, 10.364, 8.153], [1.504, 2.949, 9.031], [10.481, 7.232, 6.741], [4.622, 1.285, 21.07], [3.0, 5.333, 19.217], [1.119, 8.006, 22.46], [1.117, 9.26, 20.877], [10.34, 3.951, 13.41], [6.368, 5.422, 21.359], [2.835, 0.222, 16.295], [1.122, 6.535, 21.072], [6.368, 4.047, 22.83], [8.116, 9.262, 20.877], [9.869, 5.423, 21.36], [4.621, 2.755, 22.461], [10.018, 5.113, 19.272], [1.255, 4.208, 18.677], [9.326, 1.174, 17.681], [7.919, 2.655, 17.906], [8.119, 6.538, 21.07], [8.993, 2.143, 15.367], [10.058, 0.073, 19.16], [1.122, 4.009, 20.88], [6.085, 3.527, 15.954], [6.255, 4.773, 19.195], [3.812, 7.002, 17.019], [0.265, 6.751, 16.587], [0.912, 9.032, 18.832], [2.871, 1.607, 22.887], [2.869, 4.048, 22.838], [7.54, 0.022, 17.459], [8.186, 4.685, 18.526], [9.864, 1.608, 22.887], [2.871, 6.858, 22.888], [4.717, 1.98, 17.849], [8.707, 8.426, 12.683], [4.486, 3.905, 18.834], [0.671, 2.357, 17.79], [6.368, 9.298, 22.835], [8.12, 1.29, 21.061], [4.619, 6.537, 21.068], [2.763, 2.866, 19.133], [9.867, 0.172, 21.36], [2.554, 1.356, 17.826], [6.368, 6.856, 22.886], [9.869, 6.858, 22.886], [4.625, 9.261, 20.875], [4.616, 4.01, 20.879], [2.869, 0.172, 21.36], [0.992, 7.763, 14.916], [7.776, 6.601, 18.211], [1.118, 1.285, 21.077], [3.857, 9.902, 14.879], [4.621, 8.006, 22.459], [7.609, 5.172, 14.169], [2.869, 9.299, 22.828], [8.119, 2.756, 22.456], [6.303, 1.613, 16.712], [5.503, 0.405, 15.406], [8.119, 4.014, 20.874], [6.374, 1.605, 22.884], [8.118, 8.007, 22.461], [9.868, 4.05, 22.831], [6.371, 0.17, 21.359], [2.063, 7.82, 17.705], [10.188, 0.104, 16.236], [9.123, 4.218, 14.911], [7.319, 8.267, 17.426], [3.771, 6.75, 12.611], [1.119, 2.758, 22.464], [4.293, 4.81, 16.977], [2.87, 5.42, 21.364], [9.864, 9.3, 22.832], [2.452, 10.416, 19.092], [9.921, 8.131, 17.805], [5.374, 7.951, 17.692], [2.128, 1.473, 13.916], [9.97, 6.14, 14.777], [2.564, 0.233, 13.591], [5.346, 4.64, 16.077], [0.236, 7.046, 14.062], [1.517, 5.306, 17.029], [9.409, 7.41, 12.092], [3.805, 8.006, 15.377], [9.294, 4.894, 16.784]]}, "structure_after_r2SCAN": {"cell_angstrom": [10.5, 10.5, 28.0], "elements": "O O O O O O O O O O Si O O Si O Si O Si Si Si O O Si O Si Si O O O O O O O O O Si Si Si Si O O O O Si Si Si Si O O O O O O Si O Si Si Si O Si Si O O O Si O O O O O O O O O Hf O O Hf O O O O Hf Hf O Hf Hf O O O O O O O Hf Hf Hf O O O Hf O O O O Hf O O O O O Hf Hf O O O O Hf O O O Hf Hf O O Hf Hf O O O Hf O Hf O O Hf Hf O Hf O Hf O O O O B O O B B O B O O", "tags": "1111110101100110011011001100011111101000000011001010110101000101010000002122121222221111211211111221122111122212122222112121221122222111112122111111111111", "positions_angstrom": [[1.892, 4.827, 11.915], [3.797, 5.692, 10.229], [9.437, 10.126, 10.921], [1.359, 0.41, 10.001], [10.038, 4.464, 10.819], [0.941, 1.644, 14.739], [4.453, 9.65, 6.874], [9.747, 0.153, 13.49], [8.537, 1.467, 6.426], [8.945, 6.788, 11.025], [3.414, 5.313, 11.768], [7.376, 3.233, 5.112], [0.946, 4.693, 7.114], [3.876, 2.516, 12.374], [5.685, 10.454, 10.581], [6.876, 3.673, 9.036], [5.668, 2.308, 6.638], [5.78, 0.086, 12.17], [1.728, 1.96, 10.323], [7.638, 4.477, 6.154], [7.538, 4.712, 10.079], [6.952, 2.12, 9.574], [7.037, 1.801, 5.898], [3.736, 7.984, 8.933], [9.987, 0.935, 14.875], [10.395, 10.287, 9.637], [4.227, 7.091, 6.526], [0.634, 2.072, 6.706], [2.06, 8.692, 7.008], [5.32, 5.621, 15.566], [4.367, 4.068, 12.255], [5.489, 7.571, 10.9], [7.324, 0.028, 12.581], [0.772, 2.421, 11.54], [0.09, 6.867, 12.818], [10.15, 5.696, 7.138], [6.622, 6.241, 14.707], [1.544, 3.213, 7.444], [5.978, 0.838, 9.285], [6.539, 0.26, 5.521], [0.088, 8.867, 8.84], [5.784, 6.479, 8.503], [7.687, 3.846, 7.652], [4.573, 2.698, 7.763], [5.043, 7.638, 12.452], [4.708, 6.9, 9.64], [0.469, 8.68, 7.258], [9.09, 5.178, 6.013], [4.939, 9.281, 12.823], [5.279, 3.87, 8.678], [7.325, 7.269, 15.736], [10.352, 9.984, 6.482], [3.22, 2.084, 10.953], [8.823, 9.932, 12.41], [9.738, 0.863, 8.613], [0.507, 3.96, 11.992], [5.798, 6.813, 6.896], [9.005, 5.445, 10.127], [4.536, 1.378, 8.719], [9.944, 0.983, 7.012], [3.575, 8.362, 7.344], [6.168, 7.073, 13.42], [6.461, 5.6, 6.067], [2.816, 2.506, 13.608], [6.073, 9.755, 6.737], [5.093, 1.461, 12.678], [9.519, 5.755, 8.631], [6.605, 8.215, 6.585], [3.15, 3.108, 7.103], [6.627, 10.364, 8.153], [1.504, 2.949, 9.031], [10.481, 7.232, 6.741], [4.458, 0.546, 21.313], [2.738, 4.702, 19.515], [0.956, 7.268, 22.702], [0.954, 8.521, 21.119], [10.304, 3.961, 13.415], [6.205, 4.683, 21.602], [2.903, 0.063, 16.386], [0.958, 5.796, 21.315], [6.204, 3.308, 23.072], [7.952, 8.523, 21.12], [9.706, 4.685, 21.602], [4.458, 2.016, 22.704], [9.807, 4.442, 19.465], [1.089, 3.549, 18.937], [9.3, 0.581, 17.929], [8.052, 2.176, 18.008], [7.956, 5.799, 21.312], [8.838, 2.065, 15.136], [9.958, -0.668, 19.348], [0.959, 3.27, 21.122], [6.146, 3.466, 16.504], [6.168, 4.198, 19.441], [3.859, 6.892, 16.892], [0.289, 6.174, 16.686], [0.845, 8.336, 19.067], [2.708, 0.868, 23.13], [2.706, 3.309, 23.081], [7.431, -0.396, 17.668], [8.037, 4.288, 18.557], [9.701, 0.87, 23.13], [2.708, 6.12, 23.13], [4.725, 1.598, 18.078], [8.77, 8.359, 12.728], [4.345, 3.499, 19.041], [0.627, 1.649, 18.097], [6.205, 8.56, 23.078], [7.956, 0.551, 21.304], [4.456, 5.798, 21.311], [2.712, 2.294, 19.335], [9.704, -0.566, 21.603], [2.547, 0.766, 18.132], [6.205, 6.117, 23.129], [9.706, 6.119, 23.128], [4.462, 8.522, 21.117], [4.453, 3.271, 21.121], [2.706, -0.566, 21.602], [1.32, 6.893, 15.003], [7.587, 6.212, 18.431], [0.955, 0.546, 21.319], [3.955, 9.93, 14.893], [4.458, 7.267, 22.702], [7.353, 4.911, 14.196], [2.706, 8.56, 23.071], [7.956, 2.018, 22.698], [6.336, 1.363, 16.973], [5.593, 0.424, 15.447], [7.956, 3.275, 21.116], [6.21, 0.866, 23.127], [7.955, 7.268, 22.703], [9.704, 3.311, 23.074], [6.208, -0.569, 21.602], [2.023, 7.259, 17.738], [9.925, -0.046, 16.177], [8.966, 4.075, 14.872], [7.288, 7.889, 17.581], [3.721, 6.698, 12.606], [0.956, 2.019, 22.706], [4.247, 4.723, 17.306], [2.707, 4.681, 21.607], [9.701, 8.561, 23.075], [2.354, 9.705, 19.273], [9.901, 7.572, 17.86], [5.316, 7.753, 17.796], [2.063, 1.402, 13.995], [9.728, 6.06, 14.884], [2.542, 0.17, 13.691], [5.288, 4.502, 16.424], [0.274, 6.646, 14.17], [1.226, 4.558, 17.254], [9.445, 7.303, 12.187], [3.978, 8.037, 15.345], [9.079, 4.614, 16.804]]}, "run_times": ["melt and quench of 2 cells with the learned potential PET-MAD, 64 runs (154 atoms): 2,157 to 5,452 s each on 4 vCPUs (AMD EPYC, Intel Xeon).", "r²SCAN relaxation, 128 runs (154 atoms): 102 to 802 s each on 16 vCPUs (AMD EPYC, Intel Xeon).", "HSE06 single point, 4 runs (154 atoms): 323 to 417 s each on 16 vCPUs (AMD EPYC)."]}